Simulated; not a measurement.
{"formula": "ZnGa12Al7", "space_group": "R-3", "property": "orbital make-up of the electronic states", "method": {"name": "r²SCAN, with Löwdin's projections of the states", "program": "our DFT code", "known_error": "In our tests on 61 crystals, our DFT code and VASP agreed within 0.05 eV on a centre and 1 point on a share nine times in ten, but another choice of orbitals often changes a share by 10 to 60% of itself, and typically moves a centre by 0.1 eV, or by 0.3 for an early metal's d and 0.7 for a metal's p."}, "notes": ["Our DFT code projects the states on free atoms' orbitals, made orthogonal by Löwdin's method, and our own script averages over energy, so counts and shares are approximate.", "A shell's centre is the mean energy of the middle 80% of its filled states, over all its element's atoms, and its marks are the means around their 10% and 90% points. Its count includes its share of the bonds, so a formally empty shell has one too.", "In our tests against measurement (in arXiv:1505.05245 and arXiv:2007.11150), r²SCAN put the d states of Zn and Cd 1.6 to 3.2 eV too high.", "Energies are from the Fermi level, and states are counted down to −17 eV. A shell may have gaps between its marks, so its centre is a mean and needn't be a level. Weight in a distant band can pull a mark far out, and the centre too.", "Densities of states are of both spins, and are converged to about 5%, except beside narrow peaks and in dips. Those at the Fermi level are averaged over about 0.1 eV, so beside a steep edge they take in its tail.", "The rest of the states lies in shells that aren't named, such as most elements' outer s, or in no orbital, as between the atoms. Most metals' empty p shells aren't projected on, so their neighbours' counts and shares take in part of that weight."], "structure": {"cell": {"a": 11.601, "c": 9.145}, "sites": [["Zn", "3a", 0, 0, 0], ["Ga", "18f", 0.0438, 0.2538, 0.4246], ["Ga", "18f", 0.0561, 0.5491, 0.6544], ["Al", "3b", 0, 0, 0.5], ["Al", "18f", -0.0043, 0.8575, 0.2479]], "relaxed_in": "r²SCAN", "starting_structure": "a calculated one from the Alexandria database"}, "values": {"filled_shells": {"Zn 3d": {"electrons_per_atom": 9.9, "centre_eV": -8.02, "lower_mark_eV": -8.2, "upper_mark_eV": -7.5}, "Ga 4s": {"electrons_per_atom": 1.2, "centre_eV": -5.52, "lower_mark_eV": -10.0, "upper_mark_eV": -1.0}, "Ga 4p": {"electrons_per_atom": 1.9, "centre_eV": -4.09, "lower_mark_eV": -9.0, "upper_mark_eV": -0.7}, "Al 3p": {"electrons_per_atom": 2.0, "centre_eV": -4.74, "lower_mark_eV": -9.3, "upper_mark_eV": -0.9}}, "states_at_the_fermi_level_per_eV_per_atom": 0.36, "mean_states_per_eV_per_atom_in_ranges_from_the_fermi_level": {"−1.5 to 0 eV": 0.36, "−0.3 to 0 eV": 0.37, "0 to 0.3 eV": 0.37, "0 to 1.5 eV": 0.39}, "shares_at_the_fermi_level_percent": {"Ga 4p": 44, "Al 3p": 22, "Ga 4s": 18, "the rest": 16}, "states_at_the_fermi_level_per_eV_per_atom_of_its_element": {"Zn 3d": 0.018, "Ga 4s": 0.11, "Ga 4p": 0.27, "Al 3p": 0.22}}, "ground_state": {"method": "r²SCAN", "program": "our DFT code", "energy_above_hull_meV_per_atom": 123, "magnetic_order": "none"}, "notes_on_the_results": {"notes": ["Within 1.5 eV of the Fermi level the density of states, per eV and atom and averaged over about 0.1 eV, is highest (0.41) at +1.20 eV. Within 1.5 eV of the Fermi level it is lowest (0.34) at −1.00 eV."]}, "run_times": {"this_property": ["Our DFT code, r²SCAN single point with density of states (20 atoms, 6×6×6 k-mesh, 10×10×10 k-mesh for the density of states): 64 s on 16 vCPUs (AMD EPYC)."]}}